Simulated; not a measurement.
{"formula": "Ag3Zn3In", "space_group": "P6_3/m", "property": "optical response and colour of a metal", "method": {"name": "r²SCAN", "program": "dft", "known_error": "In our tests on 21 metals, its reflectance near 633 nm missed the measured one by 4 percentage points in the median, but by 19 to 28 in copper, TiN and AuAl₂, and in an earlier test by 38 in VN."}, "notes": ["The spectrum is that of independent particles, without local fields or spin–orbit coupling. The free electrons' damping isn't calculated, but taken as 0.1 eV. The transitions between bands are smeared by 0.1 eV, and their lifetimes, which would smooth peaks and dips, are left out.", "A reflectance is a flat surface's at normal incidence, and the colour is that of its mirror reflection in daylight. They and ε are means over polarisations. The film is free-standing and has that mean ε, and the sunlight is AM1.5G. The sphere is far smaller than the wavelength, and a value for a range is a mean over photon energy. The dip is the lowest clear local minimum from 390 to 750 nm, and its place is only rough.", "r²SCAN puts the filled d bands of Ag too high, so any transitions from them begin too low, in a true metal by some tenths of an eV.", "The lowest plasmon is taken as the first energy at which ε₁ rises through zero with an ε₂ under 2, or under 5 if that zero is sharp. The strongest peak of energy loss can lie far higher. Over 8 eV ε₁ often grazes zero, so the plasmon can be many eV wide, and another zero could have counted. Its energy hasn't been tested against measurement."], "structure": {"cell": {"a": 7.6, "c": 4.652}, "sites": [["Ag", "6h", 0.4544, 0.0922, 0.25], ["Zn", "6h", 0.0414, 0.8188, 0.25], ["In", "2c", "1/3", "2/3", 0.25]], "relaxed_in": "r²SCAN", "starting_structure": "a calculated one from the Alexandria database"}, "values": {"unscreened_plasma_energy_of_free_electrons_eV": 7.2, "least_unscreened_plasma_energy_over_polarisations_eV": 7.01, "polarisation_of_plasmon_and_onset": "none, as they are those of the mean ε", "lowest_plasmon_eV": 10.76, "interband_onset_eV": null, "reflectance_percent": {"450 nm": 72, "550 nm": 67, "633 nm": 66, "650 nm": 66}, "permittivity_at_633_nm": {"ε1": -11, "ε2": 21}, "dip_in_reflectance": {"wavelength_nm": 650, "reflectance_percent": 66}, "interband_ε2": {"0.5 eV": 129, "0.75 eV": 59, "1 eV": 30, "1.25 eV": 16, "1.5 eV": 13, "2 eV": 21, "3 eV": 12, "5 eV": 2.6}, "plasmonic_quality_−ε1/ε2_at_633_nm": 0.52, "colour_CIELAB": {"L*": 86, "a*": 0, "b*": -4, "C*": 4}, "sunlight_absorbed_by_an_opaque_piece_percent": 22, "daylight_through_a_10_nm_film_percent": 18, "width_of_hyperbolic_range_eV": 0.0, "absorption_of_a_small_sphere_in_water_um2_per_um3": {"400 to 700 nm": 11, "700 to 1350 nm": 3.1}, "mean_interband_ε2_from_800_to_2500_nm": 41}, "ground_state": {"method": "r²SCAN", "program": "dft", "energy_above_hull_meV_per_atom": 35, "magnetic_order": "none"}, "notes_on_the_results": {"notes": ["The free electrons' plasma energy is 7.20 eV (7.0 across c and 7.5 along c). With the transitions between bands, the lowest plasmon lies at 10.76 eV, where the mean ε₁ rises through zero and ε₂, with the free electrons' part, is 1.5.", "Up to 8 eV, the mean ε₂ of the transitions between bands has a local peak of 21 at 2.2 eV. It is already over 1 at 0.3 eV, the lowest energy that is looked at, so no onset is given. A clear window, in which it stays under 1 just above the plasmon, is looked for only where the plasmon lies under 5 eV.", "At 633 nm, depending on the polarisation, it reflects 63% across c and 71% along c, a contrast of 7 points by the unrounded values.", "The absorption of a small sphere of it in water has no strong, clear peak between 0.5 and 5 eV, but rises to 205 μm² per μm³ by 5 eV. The sphere's plasmon needs ε₁ near −3.5 and a small ε₂."]}, "run_times": {"this_property": ["r²SCAN single point with independent-particle optics (14 atoms, 360 k-points, 178 bands, k·p interpolation between the k-points): 89 s on 4 vCPUs (AMD EPYC)."]}}